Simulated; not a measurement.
{"formula": "Fe2PtCu", "space_group": "Pmmn", "property": "plasma frequency and Fermi velocity", "method": {"name": "r²SCAN", "program": "The DFT code and BoltzTraP2 26.3.1", "known_error": "In our tests on 28 metals, its plasma frequencies missed the measured ones by 13% in the median and were mostly too high, most of all in the magnets Fe and FeSn, at 1.7 and 2.6 times the measured."}, "notes": ["BoltzTraP2 interpolated the bands from 833 irreducible k-points. The sums over the Fermi surface are at 300 K, without spin–orbit coupling. The plasma frequency is Drude's, unscreened. All electrons are taken to have one mean free path λ, which isn't calculated. Correlations that make electrons heavier are left out.", "These are the figures of the magnetic order that is given, and can change much with that order.", "The remaining notes are on the crystal's structure and ground state.", "r²SCAN puts the magnetic metals Cr, Fe and Co too low in energy beside many of their compounds, so one that has been made can seem unstable, most of all where that element is among its competing phases.", "r²SCAN can give a metal moments that are too large, or that the real one lacks, and can choose the wrong order."], "structure": {"origin_choice": 2, "cell": {"a": 4.299, "b": 5.154, "c": 4.64}, "sites": [["Fe", "4e", 0.25, 0.5112, 0.1617], ["Pt", "2a", 0.25, 0.25, 0.6613], ["Cu", "2b", 0.25, 0.75, 0.6694]], "relaxed_in": "r²SCAN", "starting_structure": "a calculated one from the Alexandria database"}, "values": {"plasma_frequency_eV": 5.29, "rms_fermi_velocity_1e5_m_per_s": 5.31, "resistivity_times_mean_free_path_1e-16_ohm_m2": 11.9, "lowest_plasma_frequency_eV": 5.08, "highest_plasma_frequency_eV": 5.57, "resistivity_times_mean_free_path_along_best_axis_1e-16_ohm_m2": 11.5, "resistivity_times_mean_free_path_along_worst_axis_1e-16_ohm_m2": 12.4, "spin_polarisation_of_current_percent": 67}, "ground_state": {"method": "r²SCAN", "program": "dft", "energy_above_hull_meV_per_atom": 73, "magnetic_order": "ferromagnetic"}, "notes_on_the_results": {"notes": ["The plasma frequency is 5.57 eV along b, 5.22 along c and 5.08 along a, with a root mean square of 5.29.", "The resistivity times λ is 11.5 × 10⁻¹⁶ Ω m² along c, 11.9 along b and 12.4 along a, with a harmonic mean of 11.9.", "The mean plasma frequency is 4.84 eV for the majority spin and 2.14 eV for the minority spin, which add in squares. In these sums the two spins have 0.13 and 0.36 states per eV and atom, with root-mean-square velocities of 9.40 and 2.51 × 10⁵ m/s. With one relaxation time, the current's spin polarisation is 67%, in favour of the majority spin."]}, "run_times": {"this_property": ["r²SCAN single point with band energies, 6 runs (8 atoms, 864 k-points, spin-polarised): from 14 s (bands at 417 k-points) to 30 s (bands at 135 k-points) on 16 vCPUs, summing to 1.9 min.", "BoltzTraP2, band interpolation and Boltzmann transport, 3 runs (8 atoms, 16 bands): from 31 s (330 irreducible k-points) to 36 s (833 irreducible k-points) on 4 vCPUs (Intel Xeon), summing to 1.7 min.", "Together these used 37 vCPU-minutes."]}}